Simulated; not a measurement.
{"formula": "C16H22Br2N2", "space_group": "P-1", "property": "Bader charges", "method": {"name": "r²SCAN+rVV10, with Bader's analysis of the density", "program": "our DFT code", "known_error": "In our tests on over 100 crystals, our DFT code's and VASP's mean charges of an element differed by 0.01 e in the median, and by about 0.3 e at most, in perchlorates, where our DFT code's match a calculation with all the electrons."}, "notes": ["Sites are numbered by element in the order of the structure's list, and are given only where an element's atoms differ by 0.05 e or more.", "A Bader charge is not an oxidation state: in a salt it's usually smaller, and in an alloy it also counts how the atoms share the space.", "Our own script averages the atoms' charges, and gives any maximum of the density on a bond between two like atoms of a non-metal or metalloid to those atoms.", "The remaining notes are on the crystal's structure and ground state.", "In a crystal of molecules, the gap in r²SCAN+rVV10 was typically 35 to 45% narrower than by G₀W₀ in our tests."], "structure": {"cell": {"a": 7.348, "b": 7.644, "c": 8.182, "alpha": 94.82, "beta": 115.85, "gamma": 103.79}, "sites": [["C", "2i", 0.0181, 0.2728, 0.0423], ["C", "2i", 0.0442, 0.5627, 0.4493], ["C", "2i", 0.0604, 0.078, 0.2626], ["C", "2i", 0.07, 0.8488, 0.8757], ["C", "2i", 0.2329, 0.318, 0.0982], ["C", "2i", 0.2735, 0.1254, 0.3126], ["C", "2i", 0.2805, 0.5933, 0.5144], ["C", "2i", 0.4147, 0.7116, 0.7105], ["H", "2i", 0.0048, 1.0176, 0.6719], ["H", "2i", 0.0141, 0.6953, 0.4656], ["H", "2i", 0.043, 0.497, 0.7002], ["H", "2i", 0.0823, 0.6708, 0.0673], ["H", "2i", 0.2397, 0.8877, 0.9222], ["H", "2i", 0.3136, 0.4117, 0.0419], ["H", "2i", 0.3126, 0.4606, 0.5138], ["H", "2i", 0.3275, 0.6603, 0.4195], ["H", "2i", 0.3839, 0.0735, 0.4184], ["H", "2i", 0.3896, 0.6431, 0.8137], ["H", "2i", 0.3826, 0.8439, 0.7194], ["N", "2i", 0.3556, 0.2429, 0.2308], ["Br", "2i", 0.4409, 0.2128, 0.785]], "relaxed_in": "r²SCAN+rVV10", "starting_structure": "a measured one from the Crystallography Open Database"}, "values": {"mean_charges_e": {"C": 0.16, "H": 0.08, "N": -1.34, "Br": -0.76}, "charges_of_unlike_sites_e": {"C1": 0.01, "C2": 0.03, "C3": 0.02, "C4": -0.02, "C5": 0.46, "C6": 0.47, "C7": 0.01, "C8": 0.28, "H1": 0.12, "H2": 0.01, "H3": -0.01, "H4": 0.1, "H5": 0.13, "H6": 0.16, "H7": 0.03, "H8": 0.03, "H9": 0.13, "H10": 0.07, "H11": 0.09}, "mean_basin_volumes_Å3": {"C": 9.5, "H": 6.1, "N": 10.8, "Br": 41.6}}, "ground_state": {"method": "r²SCAN+rVV10", "program": "our DFT code", "energy_above_hull_meV_per_atom": 158, "magnetic_order": "none"}, "notes_on_the_results": {"notes": ["The remaining notes are on the crystal's structure and ground state.", "Its volume ends 6% smaller than in the measured structure from which it began. The calculation leaves out thermal and zero-point expansion."]}, "run_times": {"this_property": ["Our DFT code, r²SCAN+rVV10 single point with Bader charges (42 atoms, 100 k-points): 21 s on 16 vCPUs (AMD EPYC)."]}}